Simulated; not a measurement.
{"series": "Zn (in place of Cu) paired with another guest in Cu", "what_changes": "the other guest", "about": "These values are gathered from the members' own records, and the series may have further members that aren't given here. A pair of members is compared in the methods that have both. The methods disagree on it if two put it in opposite orders, each by more than any stated margin, and it's otherwise too close to tell if one is within that margin. Signs are counted likewise. A percentage is null where the mean size is within the margin. Agreement between methods doesn't show that they're right.", "quantities": [{"quantity": "the greatest binding energy among the forms calculated, positive where the two attract, in eV", "methods_and_checks": ["Plane-wave PAW DFT in VASP 6.6.1, at 0 K and with no zero-point energy, in one periodic supercell of the ideal crystal. The learned potential PET-MAD proposed starts, and r²SCAN relaxed them. PBEsol and RPBE are single points on those structures, scaled to each one's own volume, and might themselves prefer others. All three share r²SCAN's corrections for a denser k-mesh and for elastic images. Against five measured pairs of substitutional metals in Cu and Ag, r²SCAN's mean error is 0.03 eV (29%), and it missed our mark on their differences, so close members may be out of order. It binds six measured pairs with interstitial guests in Nb and Ta 8 to 80% too weakly, which met our mark for two interstitials, and missed it for an interstitial with a substitutional guest. Compounds haven't been checked. In three tests in Al and Cu, a larger cell moved r²SCAN's values by 0.001 to 0.08 eV (2 to 60%)."], "members": [{"member": "C (between the sites)", "note": "r²SCAN's are 4.02 Å apart.", "r²SCAN": 0.006, "PBEsol": 0.009, "RPBE": 0.012}, {"member": "Cl (in place of Cu)", "note": "r²SCAN's are 5.13 Å apart.", "r²SCAN": 0.007, "PBEsol": 0.01, "RPBE": 0.021}, {"member": "F (in place of Cu)", "note": "r²SCAN's are 2.35 Å apart.", "r²SCAN": 0.093, "PBEsol": 0.099, "RPBE": 0.104}, {"member": "H (between the sites)", "note": "r²SCAN's are 3.10 Å apart.", "r²SCAN": 0.006, "PBEsol": 0.006, "RPBE": 0.005}, {"member": "N (between the sites)", "note": "r²SCAN's are 4.02 Å apart.", "r²SCAN": 0.006, "PBEsol": 0.009, "RPBE": 0.01}, {"member": "O (between the sites)", "note": "r²SCAN's are 1.98 Å apart.", "r²SCAN": 0.073, "PBEsol": 0.061, "RPBE": 0.091}], "agreement": {"margin": 0.02, "all methods": {"on_each_member's_sign": {"agree": 2, "disagree": 0, "too_close_to_tell": 4}, "on_each_pair's_order": {"agree": 8, "disagree": 0, "too_close_to_tell": 7}}, "PBEsol against r²SCAN": {"on_each_member's_sign": {"agree": 2, "disagree": 0, "too_close_to_tell": 4}, "on_each_pair's_order": {"agree": 8, "disagree": 0, "too_close_to_tell": 7}, "mean_difference": 0.0005, "mean_absolute_difference_as_percent_of_the_mean_size": 14.1, "mean_absolute_difference_in_changes_between_members_as_percent_of_their_mean_size": 15.5}, "RPBE against r²SCAN": {"on_each_member's_sign": {"agree": 2, "disagree": 0, "too_close_to_tell": 4}, "on_each_pair's_order": {"agree": 8, "disagree": 0, "too_close_to_tell": 7}, "mean_difference": 0.00867, "mean_absolute_difference_as_percent_of_the_mean_size": 28.3, "mean_absolute_difference_in_changes_between_members_as_percent_of_their_mean_size": 20.4}}}, {"quantity": "the binding energy of the closest form calculated (r²SCAN's lowest of any within 0.15 Å of the least distance), positive where the two attract, in eV", "methods_and_checks": ["Plane-wave PAW DFT in VASP 6.6.1, at 0 K and with no zero-point energy, in one periodic supercell of the ideal crystal. The learned potential PET-MAD proposed starts, and r²SCAN relaxed them. PBEsol and RPBE are single points on those structures, scaled to each one's own volume, and might themselves prefer others. All three share r²SCAN's corrections for a denser k-mesh and for elastic images. Against five measured pairs of substitutional metals in Cu and Ag, r²SCAN's mean error is 0.03 eV (29%), and it missed our mark on their differences, so close members may be out of order. It binds six measured pairs with interstitial guests in Nb and Ta 8 to 80% too weakly, which met our mark for two interstitials, and missed it for an interstitial with a substitutional guest. Compounds haven't been checked. In three tests in Al and Cu, a larger cell moved r²SCAN's values by 0.001 to 0.08 eV (2 to 60%)."], "members": [{"member": "C (between the sites)", "note": "r²SCAN's are 2.03 Å apart.", "r²SCAN": -0.253, "PBEsol": -0.27, "RPBE": -0.213}, {"member": "Cl (in place of Cu)", "note": "r²SCAN's are 2.87 Å apart.", "r²SCAN": 0.003, "PBEsol": 0.002, "RPBE": 0.021}, {"member": "F (in place of Cu)", "note": "r²SCAN's are 2.35 Å apart.", "r²SCAN": 0.093, "PBEsol": 0.099, "RPBE": 0.104}, {"member": "H (between the sites)", "note": "r²SCAN's are 2.03 Å apart.", "r²SCAN": -0.136, "PBEsol": -0.136, "RPBE": -0.117}, {"member": "N (between the sites)", "note": "r²SCAN's are 1.99 Å apart.", "r²SCAN": -0.09, "PBEsol": -0.113, "RPBE": -0.065}, {"member": "O (between the sites)", "note": "r²SCAN's are 1.98 Å apart.", "r²SCAN": 0.073, "PBEsol": 0.061, "RPBE": 0.091}], "agreement": {"margin": 0.02, "all methods": {"on_each_member's_sign": {"agree": 5, "disagree": 0, "too_close_to_tell": 1}, "on_each_pair's_order": {"agree": 14, "disagree": 0, "too_close_to_tell": 1}}, "PBEsol against r²SCAN": {"on_each_member's_sign": {"agree": 5, "disagree": 0, "too_close_to_tell": 1}, "on_each_pair's_order": {"agree": 14, "disagree": 0, "too_close_to_tell": 1}, "mean_difference": -0.00783, "mean_absolute_difference_as_percent_of_the_mean_size": 9.1, "mean_absolute_difference_in_changes_between_members_as_percent_of_their_mean_size": 8.4}, "RPBE against r²SCAN": {"on_each_member's_sign": {"agree": 5, "disagree": 0, "too_close_to_tell": 1}, "on_each_pair's_order": {"agree": 14, "disagree": 0, "too_close_to_tell": 1}, "mean_difference": 0.0218, "mean_absolute_difference_as_percent_of_the_mean_size": 20.2, "mean_absolute_difference_in_changes_between_members_as_percent_of_their_mean_size": 6.8}}}]}